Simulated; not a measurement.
{"formula": "C12H18BBrN3P", "space_group": "P-1", "property": "effective masses", "method": {"name": "r²SCAN+rVV10 without spin–orbit coupling or phonons, as the bare bands' conductivity masses, averaged over each edge's carriers at 300 K", "program": "The DFT code and BoltzTraP2 26.3.1"}, "notes": ["A carrier's mass is the harmonic mean over directions.", "The distance to the next band is the least at one k-point, among the states within 0.1 eV of the edge.", "A density-of-states mass gives the effective density of states at 300 K, and can lie under the conductivity mass where a band isn't parabolic.", "Values are capped at 50 mₑ. A heavier mass is only rough, and the interpolation's noise can make it far too light.", "Coordinates of k are in the reciprocal axes of the conventional cell.", "The remaining notes are on the crystal's structure and ground state.", "In a crystal of molecules, the gap in r²SCAN+rVV10 was typically 35 to 45% narrower than by G₀W₀ in our tests."], "values": {"electron_mass_mₑ": "over 50", "electron_masses_by_direction_mₑ": {"at 21° from [110]": 31, "at 7° from [1−10]": "over 50", "at 7° from the normal to the ab plane": "over 50"}, "electron_density_of_states_mass_mₑ": 13, "effective_density_of_conduction_states_at_300_K_per_cm3": 1.1e+21, "conduction_bottom_at": "zone-boundary point k = (0, 0.5, 0)", "distance_to_the_next_conduction_band_eV": 0.06, "hole_mass_mₑ": 46, "hole_masses_by_direction_mₑ": {"at 4° from a": 19, "at 16° from the normal to the ac plane": "over 50", "at 16° from [01−1]": "over 50"}, "hole_density_of_states_mass_mₑ": 13, "effective_density_of_valence_states_at_300_K_per_cm3": 1.1e+21, "valence_top_at": "zone-boundary point k = (0.5, 0, −0.5)", "distance_to_the_next_valence_band_eV": 0.32}, "structure": {"cell": {"a": 7.418, "b": 10.036, "c": 11.218, "alpha": 106.42, "beta": 104.25, "gamma": 105.87}, "sites": [["C", "2i", 0.0782, 0.3701, 0.184], ["C", "2i", 0.0959, 0.906, 0.8885], ["C", "2i", 0.1104, 0.0263, 0.848], ["C", "2i", 0.1563, 0.7304, 0.5458], ["C", "2i", 0.2246, 0.4727, 0.3015], ["C", "2i", 0.2231, 0.9243, 0.0108], ["C", "2i", 0.2574, 0.1652, 0.9292], ["C", "2i", 0.292, 0.1197, 0.5969], ["C", "2i", 0.3552, 0.7426, 0.526], ["C", "2i", 0.3702, 0.0631, 0.092], ["C", "2i", 0.3877, 0.1814, 0.0493], ["C", "2i", 0.414, 0.2865, 0.6472], ["H", "2i", -0.0031, 0.3831, 0.097], ["H", "2i", 0.0067, 0.012, 0.7546], ["H", "2i", 0.0056, 0.7011, 0.2493], ["H", "2i", 0.0494, 0.6151, 0.4997], ["H", "2i", 0.0874, 0.7976, 0.5038], ["H", "2i", 0.179, 0.7687, 0.6514], ["H", "2i", 0.1435, 0.1033, 0.6034], ["H", "2i", 0.1641, 0.669, 0.1283], ["H", "2i", 0.2097, 0.8329, 0.0453], ["H", "2i", 0.2524, 0.8709, 0.2749], ["H", "2i", 0.2683, 0.2594, 0.8987], ["H", "2i", 0.272, 0.0621, 0.4934], ["H", "2i", 0.3623, 0.0664, 0.6567], ["H", "2i", 0.3438, 0.3405, 0.5879], ["H", "2i", 0.4286, 0.681, 0.5737], ["H", "2i", 0.4287, 0.3418, 0.7501], ["H", "2i", 0.4587, 0.8592, 0.5684], ["H", "2i", 0.4706, 0.0775, 0.1869], ["B", "2i", 0.1696, 0.7366, 0.2388], ["P", "2i", 0.3313, 0.6721, 0.3528], ["N", "2i", 0.0494, 0.2368, 0.1971], ["N", "2i", 0.1732, 0.2556, 0.3172], ["N", "2i", 0.2776, 0.3971, 0.3796], ["Br", "2i", 0.4024, 0.6313, 0.8443]], "relaxed_in": "r²SCAN+rVV10", "starting_structure": "a measured one from the Crystallography Open Database"}, "ground_state": {"method": "r²SCAN+rVV10", "program": "dft", "energy_above_hull_meV_per_atom": 291, "magnetic_order": "none"}, "notes_on_the_results": {"notes": ["Electrons, whose edge lies at the zone-boundary point k = (0, 0.5, 0): 31.0 mₑ at 21° from [110], 70 at 7° from [1−10] and 160 at 7° from the normal to the ab plane, with a harmonic mean of 57. Their density-of-states mass, with all bands and valleys, is 12.5 mₑ. At the edge's own wavevector, the next band lies 0.19 eV higher. Among the states within 0.1 eV of the edge, that vertical distance falls to about 0.06 eV.", "Holes, whose edge lies at the zone-boundary point k = (0.5, 0, −0.5): 19.2 mₑ at 4° from a, 100 at 16° from the normal to the ac plane and 290 at 16° from [01−1], with a harmonic mean of 45.8. Their density-of-states mass, with all bands and valleys, is 12.8 mₑ. At the edge's own wavevector, the next band lies 0.40 eV lower. Among the states within 0.1 eV of the edge, that vertical distance falls to about 0.32 eV.", "The remaining notes are on the crystal's structure and ground state.", "Its volume ends 8% smaller than in the measured structure from which it began. The calculation leaves out thermal and zero-point expansion."], "on_the_method": {"known_error": "We have no test on crystals of molecules or on bands as narrow as its electrons' and holes', whose masses depend strongly on the functional, and whose real carriers often hop as small polarons."}}, "run_times": {"this_property": ["r²SCAN+rVV10 single point with band energies, 4 runs (72 atoms, 18 k-points): from 15 s (bands at 42 k-points) to 1.8 min (bands at 320 k-points) on 16 vCPUs, summing to 3.9 min.", "BoltzTraP2, band interpolation and Boltzmann transport (72 atoms, 4 bands, 42 irreducible k-points): 2 s on 4 vCPUs (Intel Xeon).", "Together these used 63 vCPU-minutes."]}}